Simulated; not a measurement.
{"material": "amorphous Al₁O₀.₃₃N₀.₇₈ on 4H-SiC", "family": "amorphous insulators on GaN and silicon carbide", "design": {"channel": "4H-SiC", "host": "Al", "guest": null, "share": 0.4, "nitrogen": 0.7}, "what": "one cell of amorphous Al₁O₀.₃₃N₀.₇₈", "formula": "Al64N50O21", "method": "Quenched from the melt with the learned potential PET-MAD, which also gave the vibrations, and relaxed with its cell in r²SCAN (our DFT code). The gap with vibrations is from one snapshot, so its difference from the gap at rest is noisy. A gap is at Γ. It passes over one filled level for every 20 anions, and up to as many empty ones that are spread over fewer than ten atoms. Our DFT code is version 0.2.0, and VASP is version 6.6.1, in our patched build r10. PET-MAD gives forces in two ways, as the gradient of its energy and by a quicker direct prediction, which needn't agree with it. This cell was quenched with the gradient, and the glasses in the method's own check against measurements with the direct forces. The optical permittivity is from r²SCAN in VASP.", "check_against_measurements": {"summary": "Barriers for holes were compared with 18 photoemission values from three groups, mostly of simple oxides on GaN. A change of insulator within one group's values was 0.63 eV off, against 1.03 eV for predicting no change, but among the metal oxides alone it was hardly better than predicting no change. Barriers for electrons failed the same check (1.6 eV off, no better than no change), and oxynitrides, the interface's own dipole and the other properties are unchecked.", "properties": {"barrier for holes": {"bar": "missed, with an error in a change of 0.63 eV, where 0.5 was allowed and predicting no change gives 1.03", "least_change_taken_as_resolved": "0.65 eV"}}, "failed": {"barrier for electrons": "an error in a change of 1.63 eV, against a bar of 0.50 and 1.60 for predicting no change"}}, "known_limit": "Against 12 measured cases on GaN and SiC, ten of this method's conduction edges were within about 0.8 eV, as often high as low. MgO's was about 3 eV too low, and that of an oxide of Al and Ti 1.5 eV too high. So a change in the barrier for electrons between insulators was no better than predicting none.", "caveats": ["By our own rule, a cell is partly crystallised if its cations' strongest Bragg peak is over half a perfect crystal's. Glassy ones have 0.15 to 0.4 of it, and some lie between.", "The hybrid's gaps of these glasses can miss those of real films by about 2 eV either way. Silica's is 9.9 eV against a measured 8.9 (Afanas'ev and Stesmans, 2000), and MgO's barriers on GaN are 2.3 eV for holes and 0.1 for electrons, against a measured 1.2 and 2.8 (Supardan and colleagues, 2019)."], "quench_ps": 13.8, "partly_crystallised": false, "density_g_cm3": 3.013, "optical_permittivity_zz": 3.88, "gap_ev": {"r2scan": 3.068, "hse06": 3.847, "dielectric_dependent_pbe0": 4.645, "dielectric_dependent_pbe0_with_vibrations": 4.092}, "cations": {"Al": {"anions_around": 4.078, "median_bond_angstrom": 1.877}}, "largest_force_left_ev_angstrom": 0.044, "structure_from_learned_potential": {"lattice_angstrom": [[11.512, 0.0, 0.0], [0.0, 11.512, 0.0], [0.0, 0.0, 11.512]], "sites_fractional": [["N", 0.7504, 0.9115, 0.1204], ["N", 0.3454, 0.0884, 0.7325], ["N", 0.1279, 0.1935, 0.6256], ["Al", 0.3564, 0.0894, 0.5593], ["O", 0.671, 0.4359, 0.2982], ["Al", 0.3451, 0.4986, 0.7512], ["Al", 0.2721, 0.9753, 0.82], ["O", 0.6046, 0.9015, 0.9127], ["N", 0.0741, 0.7118, 0.8888], ["O", 0.4817, 0.4713, 0.1178], ["O", 0.1284, 0.9845, 0.7604], ["Al", 0.7826, 0.0171, 0.2446], ["Al", 0.2171, 0.987, 0.3267], ["O", 0.7941, 0.7338, 0.9701], ["Al", 0.2928, 0.256, 0.21], ["Al", 0.4589, 0.3513, 0.5487], ["O", 0.2805, 0.3442, 0.7961], ["Al", 0.7244, 0.2864, 0.2731], ["Al", 0.8634, 0.4382, 0.75], ["Al", 0.9546, 0.4316, 0.5019], ["Al", 0.6024, 0.9022, 0.0659], ["O", 0.3808, 0.5028, 0.9067], ["Al", 0.6253, 0.1317, 0.4518], ["O", 0.2866, 0.8236, 0.7648], ["O", 0.3675, 0.8081, 0.4997], ["Al", 0.801, 0.2002, 0.0617], ["N", 0.7271, 0.6959, 0.2586], ["N", 0.4916, 0.2794, 0.9257], ["Al", 0.2028, 0.1497, 0.0272], ["N", 0.811, 0.7503, 0.5326], ["N", 0.8759, 0.2838, 0.3131], ["N", 0.0793, 0.4674, 0.9978], ["Al", 0.7786, 0.5476, 0.2682], ["N", 0.9134, 0.1196, 0.7497], ["Al", 0.812, 0.5943, 0.5183], ["N", 0.9046, 0.2963, 0.5604], ["O", 0.8897, 0.7843, 0.7416], ["Al", 0.0246, 0.3195, 0.9364], ["Al", 0.8426, 0.0272, 0.6328], ["Al", 0.3732, 0.0344, 0.1425], ["Al", 0.5643, 0.565, 0.6641], ["Al", 0.4568, 0.9112, 0.4112], ["Al", 0.4436, 0.1268, 0.8706], ["N", 0.7394, 0.3215, 0.7468], ["O", 0.5147, 0.7999, 0.1397], ["Al", 0.6814, 0.0159, 0.8424], ["Al", 0.3878, 0.7805, 0.6526], ["N", 0.4568, 0.4696, 0.4307], ["N", 0.2321, 0.6291, 0.443], ["N", 0.8664, 0.3057, 0.9657], ["N", 0.2344, 0.003, 0.4944], ["N", 0.666, 0.1255, 0.2986], ["O", 0.4865, 0.7033, 0.9341], ["Al", 0.9972, 0.5734, 0.1021], ["N", 0.2163, 0.7725, 0.1268], ["Al", 0.1824, 0.5053, 0.3539], ["N", 0.6546, 0.677, 0.7544], ["Al", 0.0946, 0.8015, 0.0258], ["N", 0.1154, 0.4329, 0.4887], ["Al", 0.1863, 0.2946, 0.5172], ["Al", 0.4198, 0.4933, 0.2657], ["Al", 0.5777, 0.3679, 0.0361], ["N", 0.8929, 0.1009, 0.1513], ["N", 0.2624, 0.2992, 0.0565], ["Al", 0.8647, 0.9913, 0.0354], ["N", 0.5038, 0.0347, 0.5114], ["O", 0.5269, 0.0312, 0.0949], ["Al", 0.1678, 0.4177, 0.1289], ["N", 0.1064, 0.7404, 0.6028], ["N", 0.0872, 0.5483, 0.2344], ["O", 0.5903, 0.8317, 0.3842], ["Al", 0.9829, 0.9482, 0.4027], ["Al", 0.8119, 0.4504, 0.9983], ["N", 0.6516, 0.4988, 0.9653], ["N", 0.2793, 0.4094, 0.264], ["Al", 0.8164, 0.2099, 0.843], ["Al", 0.0638, 0.5496, 0.8607], ["N", 0.8761, 0.54, 0.8701], ["Al", 0.9531, 0.4164, 0.2602], ["N", 0.7179, 0.9429, 0.6977], ["Al", 0.926, 0.7787, 0.8886], ["O", 0.0007, 0.3626, 0.7794], ["Al", 0.1008, 0.731, 0.2363], ["Al", 0.0202, 0.0473, 0.855], ["Al", 0.9597, 0.8019, 0.6029], ["Al", 0.7473, 0.7868, 0.6779], ["Al", 0.7456, 0.2669, 0.5939], ["N", 0.7678, 0.1195, 0.5263], ["O", 0.9016, 0.5224, 0.6234], ["N", 0.3348, 0.2538, 0.5526], ["N", 0.879, 0.5203, 0.3924], ["Al", 0.3922, 0.6211, 0.4603], ["N", 0.4954, 0.4161, 0.696], ["N", 0.1105, 0.8543, 0.3499], ["N", 0.1947, 0.1121, 0.2042], ["N", 0.9761, 0.9571, 0.5659], ["N", 0.4164, 0.6266, 0.6366], ["Al", 0.9922, 0.2413, 0.6818], ["Al", 0.8915, 0.1893, 0.4391], ["O", 0.6665, 0.5436, 0.5417], ["Al", 0.5676, 0.0001, 0.6582], ["Al", 0.6127, 0.442, 0.4375], ["Al", 0.1541, 0.5796, 0.5785], ["Al", 0.3593, 0.7818, 0.1949], ["Al", 0.3476, 0.3541, 0.9366], ["N", 0.5768, 0.1199, 0.773], ["Al", 0.57, 0.7291, 0.2649], ["N", 0.1878, 0.5615, 0.7373], ["Al", 0.8166, 0.7651, 0.1317], ["N", 0.982, 0.9198, 0.954], ["N", 0.6111, 0.2927, 0.5008], ["N", 0.0823, 0.1713, 0.932], ["O", 0.4987, 0.8664, 0.7093], ["O", 0.4232, 0.1776, 0.211], ["N", 0.9768, 0.7338, 0.1255], ["N", 0.7711, 0.0908, 0.9444], ["N", 0.8426, 0.9205, 0.3475], ["N", 0.4284, 0.6574, 0.2925], ["Al", 0.5695, 0.1523, 0.1765], ["Al", 0.5774, 0.3, 0.7829], ["Al", 0.5542, 0.7825, 0.8306], ["N", 0.6663, 0.2694, 0.1214], ["Al", 0.7341, 0.6167, 0.883], ["Al", 0.1173, 0.0288, 0.6056], ["N", 0.8628, 0.4937, 0.144], ["Al", 0.1991, 0.7919, 0.4731], ["Al", 0.7505, 0.8066, 0.391], ["O", 0.0606, 0.3185, 0.1951], ["N", 0.3237, 0.0458, 0.9699], ["O", 0.0106, 0.1046, 0.3769], ["N", 0.3649, 0.9308, 0.2743], ["Al", 0.2635, 0.2229, 0.7101], ["Al", 0.1643, 0.726, 0.7572], ["Al", 0.4972, 0.5659, 0.9859], ["Al", 0.016, 0.171, 0.2301]]}, "structure_after_r2scan": {"lattice_angstrom": [[11.621, -0.069, 0.046], [-0.069, 11.437, -0.045], [0.046, -0.045, 11.46]], "sites_fractional": [["N", 0.7475, 0.9097, 0.1197], ["N", 0.3444, 0.09, 0.7288], ["N", 0.128, 0.195, 0.6225], ["Al", 0.3567, 0.0875, 0.558], ["O", 0.674, 0.4343, 0.2991], ["Al", 0.3457, 0.4996, 0.7518], ["Al", 0.2705, 0.9775, 0.8183], ["O", 0.6043, 0.9009, 0.913], ["N", 0.0737, 0.7117, 0.8888], ["O", 0.4817, 0.4702, 0.1194], ["O", 0.1278, 0.9853, 0.7592], ["Al", 0.7793, 0.0147, 0.2438], ["Al", 0.221, 0.9848, 0.3232], ["O", 0.7951, 0.7344, 0.9705], ["Al", 0.2977, 0.2557, 0.2086], ["Al", 0.4596, 0.3505, 0.5487], ["O", 0.2821, 0.3447, 0.7947], ["Al", 0.7244, 0.2853, 0.273], ["Al", 0.8639, 0.4381, 0.7523], ["Al", 0.9553, 0.4336, 0.5052], ["Al", 0.6003, 0.9007, 0.0665], ["O", 0.3813, 0.503, 0.9078], ["Al", 0.6251, 0.1316, 0.4519], ["O", 0.2854, 0.825, 0.7632], ["O", 0.3699, 0.8076, 0.5015], ["Al", 0.7961, 0.1993, 0.0584], ["N", 0.7271, 0.6946, 0.2591], ["N", 0.4906, 0.2793, 0.9258], ["Al", 0.2035, 0.1477, 0.0287], ["N", 0.8134, 0.7511, 0.5317], ["N", 0.875, 0.2847, 0.3141], ["N", 0.0799, 0.466, 0.999], ["Al", 0.7798, 0.5469, 0.2692], ["N", 0.9152, 0.1197, 0.7495], ["Al", 0.8121, 0.594, 0.5192], ["N", 0.9039, 0.2972, 0.5624], ["O", 0.8904, 0.7869, 0.7412], ["Al", 0.0239, 0.318, 0.9383], ["Al", 0.8424, 0.0272, 0.6326], ["Al", 0.3703, 0.037, 0.1451], ["Al", 0.5646, 0.5645, 0.6636], ["Al", 0.4591, 0.9083, 0.4107], ["Al", 0.441, 0.1265, 0.8681], ["N", 0.739, 0.3214, 0.7491], ["O", 0.5153, 0.7952, 0.1392], ["Al", 0.6772, 0.0161, 0.8408], ["Al", 0.3881, 0.7797, 0.6541], ["N", 0.458, 0.4697, 0.4307], ["N", 0.2336, 0.6316, 0.4443], ["N", 0.8662, 0.3053, 0.9656], ["N", 0.2339, 0.9988, 0.494], ["N", 0.667, 0.1245, 0.2985], ["O", 0.4879, 0.7014, 0.9325], ["Al", 0.9982, 0.5728, 0.1016], ["N", 0.2163, 0.7731, 0.1262], ["Al", 0.183, 0.5075, 0.3543], ["N", 0.6567, 0.6755, 0.7543], ["Al", 0.094, 0.8025, 0.0263], ["N", 0.1143, 0.4337, 0.489], ["Al", 0.1875, 0.2954, 0.5129], ["Al", 0.4186, 0.4918, 0.267], ["Al", 0.5763, 0.3667, 0.0378], ["N", 0.8848, 0.1017, 0.1487], ["N", 0.262, 0.3002, 0.0572], ["Al", 0.8605, 0.9901, 0.0321], ["N", 0.5039, 0.0343, 0.5106], ["O", 0.5238, 0.029, 0.0973], ["Al", 0.1673, 0.4163, 0.1307], ["N", 0.1058, 0.7416, 0.603], ["N", 0.0871, 0.5483, 0.2354], ["O", 0.5919, 0.8296, 0.3853], ["Al", 0.9833, 0.9495, 0.3992], ["Al", 0.8113, 0.4503, 0.0], ["N", 0.652, 0.4987, 0.9679], ["N", 0.2777, 0.4085, 0.2664], ["Al", 0.8172, 0.2094, 0.8415], ["Al", 0.0679, 0.5479, 0.8612], ["N", 0.8753, 0.5408, 0.8728], ["Al", 0.9558, 0.4236, 0.2648], ["N", 0.7167, 0.9427, 0.6964], ["Al", 0.9268, 0.7766, 0.8884], ["O", 0.0002, 0.3635, 0.7804], ["Al", 0.1012, 0.7319, 0.2358], ["Al", 0.0204, 0.0473, 0.8551], ["Al", 0.9611, 0.8031, 0.6018], ["Al", 0.7496, 0.7867, 0.6782], ["Al", 0.7443, 0.2681, 0.5953], ["N", 0.7658, 0.1198, 0.5278], ["O", 0.8986, 0.5233, 0.6251], ["N", 0.3338, 0.254, 0.5486], ["N", 0.8812, 0.5202, 0.3934], ["Al", 0.3921, 0.6225, 0.461], ["N", 0.4965, 0.4155, 0.6964], ["N", 0.1099, 0.8548, 0.3494], ["N", 0.2178, 0.1035, 0.1984], ["N", 0.9755, 0.9593, 0.5635], ["N", 0.4178, 0.6249, 0.6379], ["Al", 0.9937, 0.2421, 0.6811], ["Al", 0.8888, 0.1892, 0.4423], ["O", 0.6668, 0.5445, 0.5398], ["Al", 0.5682, 0.9989, 0.656], ["Al", 0.6114, 0.4417, 0.4366], ["Al", 0.1553, 0.5815, 0.5784], ["Al", 0.3598, 0.7799, 0.1947], ["Al", 0.3474, 0.3537, 0.9365], ["N", 0.5747, 0.1194, 0.7715], ["Al", 0.5703, 0.7263, 0.2645], ["N", 0.1893, 0.5625, 0.7372], ["Al", 0.8175, 0.7649, 0.1322], ["N", 0.9809, 0.92, 0.9545], ["N", 0.6117, 0.2927, 0.5011], ["N", 0.0831, 0.1709, 0.9341], ["O", 0.5, 0.8648, 0.7091], ["O", 0.4306, 0.1866, 0.2141], ["N", 0.9773, 0.7339, 0.1269], ["N", 0.7695, 0.0897, 0.9409], ["N", 0.8434, 0.9206, 0.3454], ["N", 0.4278, 0.6562, 0.2933], ["Al", 0.5704, 0.1508, 0.1774], ["Al", 0.5769, 0.2998, 0.7832], ["Al", 0.5555, 0.7814, 0.8295], ["N", 0.6663, 0.2692, 0.121], ["Al", 0.7344, 0.6163, 0.8844], ["Al", 0.1168, 0.0291, 0.6043], ["N", 0.8646, 0.4929, 0.1457], ["Al", 0.2005, 0.7978, 0.4743], ["Al", 0.7512, 0.8058, 0.3906], ["O", 0.0597, 0.3179, 0.1993], ["N", 0.3238, 0.0459, 0.9657], ["O", 0.0073, 0.1087, 0.373], ["N", 0.3682, 0.9272, 0.2763], ["Al", 0.2632, 0.224, 0.7065], ["Al", 0.1631, 0.7277, 0.7569], ["Al", 0.4984, 0.5647, 0.9868], ["Al", 0.986, 0.1861, 0.2356]]}, "run_times": ["r²SCAN and HSE06 on the channel's crystal in our DFT code (8 atoms): 8 s on 16 vCPUs (Intel Xeon).", "melt and quench of the insulator on the channel with PET-MAD, 10 runs (310 atoms): 708 to 1,739 s each on 16 vCPUs (AMD EPYC, Intel Xeon).", "r²SCAN relaxation of the stack in our DFT code, 10 runs (406 atoms): 131 to 366 s each on 16 vCPUs (AMD EPYC, Intel Xeon).", "melt, quench and vibrations of the glass with PET-MAD, on its energy's gradient, 6 runs (135 atoms): 4,483 to 4,625 s each on 4 vCPUs (AMD EPYC).", "r²SCAN relaxation of the glass in our DFT code, 6 runs (135 atoms): 66 to 176 s each on 16 vCPUs (AMD EPYC).", "levels of the glass in our DFT code, once with HSE06 and twice with dielectric-dependent PBE0, 6 runs (135 atoms): 134 to 224 s each on 16 vCPUs (AMD EPYC, Intel Xeon)."]}